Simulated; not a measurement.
{"formula": "Sc3CuAu2In3", "space_group": "P-62m", "property": "orbital make-up of the electronic states", "method": {"name": "r²SCAN, with Löwdin's projections of the states", "program": "our DFT code", "known_error": "In our tests on 61 crystals, our DFT code and VASP agreed within 0.05 eV on a centre and 1 point on a share nine times in ten, but another choice of orbitals often changes a share by 10 to 60% of itself, and typically moves a centre by 0.1 eV, or by 0.3 for an early metal's d and 0.7 for a metal's p."}, "notes": ["Our DFT code projects the states on free atoms' orbitals, made orthogonal by Löwdin's method, and our own script averages over energy, so counts and shares are approximate.", "A shell's centre is the mean energy of the middle 80% of its filled states, over all its element's atoms, and its marks are the means around their 10% and 90% points. Its count includes its share of the bonds, so a formally empty shell has one too.", "Energies are from the Fermi level, and states are counted down to −12 eV, or −17 for Sc 3d, In 5s and In 5p. A shell may have gaps between its marks, so its centre is a mean and needn't be a level. Weight in a distant band can pull a mark far out, and the centre too.", "Densities of states are of both spins, and are converged to about 5%, except beside narrow peaks and in dips. Those at the Fermi level are averaged over about 0.1 eV, so beside a steep edge they take in its tail.", "The rest of the states lies in shells that aren't named, such as most elements' outer s, or in no orbital, as between the atoms. Most metals' empty p shells aren't projected on, so their neighbours' counts and shares take in part of that weight.", "The d shell of Sc is wide enough to take in part of the neighbours' states, so its weight in the filled states and at the Fermi level can be too high.", "These states are calculated without spin–orbit coupling, which would split Au 5d and In 5p."], "structure": {"cell": {"a": 7.567, "c": 3.552}, "sites": [["Sc", "3f", 0.3967, 0, 0], ["Cu", "1a", 0, 0, 0], ["Au", "2d", "1/3", "2/3", 0.5], ["In", "3g", 0.7403, 0, 0.5]], "relaxed_in": "r²SCAN", "starting_structure": "a calculated one from the Open Quantum Materials Database"}, "values": {"filled_shells": {"Sc 3d": {"electrons_per_atom": 1.9, "centre_eV": -2.18, "lower_mark_eV": -6.0, "upper_mark_eV": -0.4}, "Cu 3d": {"electrons_per_atom": 9.7, "centre_eV": -3.69, "lower_mark_eV": -4.3, "upper_mark_eV": -3.0}, "Au 5d": {"electrons_per_atom": 9.5, "centre_eV": -5.42, "lower_mark_eV": -6.1, "upper_mark_eV": -4.4}, "In 5s": {"electrons_per_atom": 1.2, "centre_eV": -6.21, "lower_mark_eV": -8.7, "upper_mark_eV": -2.3}, "In 5p": {"electrons_per_atom": 2.6, "centre_eV": -3.08, "lower_mark_eV": -6.8, "upper_mark_eV": -0.8}}, "states_at_the_fermi_level_per_eV_per_atom": 0.23, "mean_states_per_eV_per_atom_in_ranges_from_the_fermi_level": {"−1.5 to 0 eV": 0.49, "−0.3 to 0 eV": 0.29, "0 to 0.3 eV": 0.32, "0 to 1.5 eV": 0.72}, "shares_at_the_fermi_level_percent": {"Sc 3d": 56, "In 5p": 19, "Au 5d": 4, "In 5s": 3, "Cu 3d": 2, "the rest": 15}, "states_at_the_fermi_level_per_eV_per_atom_of_its_element": {"Sc 3d": 0.39, "Cu 3d": 0.04, "Au 5d": 0.046, "In 5s": 0.023, "In 5p": 0.13}}, "ground_state": {"method": "r²SCAN", "program": "our DFT code", "energy_above_hull_meV_per_atom": 0, "magnetic_order": "none"}, "notes_on_the_results": {"notes": ["Within 1.5 eV of the Fermi level the density of states, per eV and atom and averaged over about 0.1 eV, is highest (1.09) at +1.30 eV. Within 1.5 eV of the Fermi level it is lowest (0.23) at the Fermi level."]}, "run_times": {"this_property": ["Our DFT code, r²SCAN single point with density of states (9 atoms, 360 k-points, 1,900-point k-mesh for the density of states): 25 s on 16 vCPUs (AMD EPYC)."]}}